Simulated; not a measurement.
{"reaction": "BCl(OiPr)2 → BCl(OiPr) + OiPr", "what": "Loss of OiPr from chlorodiisopropoxyborane as a radical, in the gas", "ligands": {"OiPr": "isopropoxo"}, "about": "Each species is calculated as one uncharged molecule in vacuum, in its lowest form found, whatever its form in a real solid, liquid or vapour. Molecules are chosen to fill series, and some have never been made.", "series": ["Loss of OiPr from MCl(OiPr)2 as a radical, in the gas", "Loss of X from BClX2 as a radical, in the gas", "Loss of OiPr from B(OiPr)2Z as a radical, in the gas", "Loss of OiPr from B(OiPr)ₙCl₃₋ₙ as a radical, in the gas"], "method": {"program": "The DFT code, in Gaussian basis sets, with all electrons and scalar relativity (X2C).", "structures": "Shapes, conformers and spins were searched with the learned potential OrbMol-v2. The lowest few of each spin were then relaxed in PBE0-D3(BJ), which also gave the harmonic vibrations. That used x2c-TZVPPall on C and H, and the energies' basis on other atoms.", "energies": "Single points on those structures, each with a search for lower electronic states, in x2c-TZVPPall (quadruple zeta from K on) with added diffuse functions, and with no counterpoise correction. Open shells are unrestricted, and so is a singlet where that lowers it. Each species has the spin that is lowest in ωB97M-V, which is the main method. ωB97M(2) is a double hybrid.", "CCSD(T)": "On restricted Hartree–Fock orbitals, in x2c-TZVPPall, plus MP2's change on going to x2c-QZVPPall with added diffuse functions. Hf to Hg instead have cc-pwCVTZ-PP and cc-pwCVQZ-PP, with core potentials. The valence is correlated, with any shells just under it, and the rest is frozen. It isn't extrapolated to a complete basis.", "thermal_terms": "An ideal gas at 1 bar, of rigid rotors with PBE0-D3(BJ)'s unscaled harmonic vibrations. The entropy of modes under about 100 cm⁻¹ is damped by Grimme's formula. Only one conformer counts, so entropies and free energies of floppy molecules are rough. All the methods share these terms, and the spin–orbit shift.", "charges_and_bond_orders": "Intrinsic charges and spin populations come from the DFT code's own form of intrinsic atomic orbitals, and bond orders are Wiberg–Mayer indices in similar orbitals.", "spin_orbit_coupling": "Only degenerate radicals' first-order lowering is counted, from their PBE0 orbitals, or for a free atom from the DFT code's built-in PBE atom."}, "check_against_measurements": "This reaction counts as unchecked, as the check had too few cases like it. On 36 measured main-group bond enthalpies (nearly all to H, halogens or alkyls, and none of them to Ga or In), ωB97M-V is off by a mean of 10 kJ/mol (3.1%), and passes the marks that were set beforehand.", "check_of_the_search": "Of 139 random reactions that were searched again, with 2.5 times the effort and other random starts, 0 of 263 species and 2 of 32 saddles came out over 4 kJ/mol lower. The largest fall in a barrier was 41 kJ/mol (13%). The reaction enthalpies moved by a mean of 0.1 kJ/mol (0.04%). That leaves out 1 whose repeat hadn't ended.", "products_less_reactants": {"enthalpy_at_298_K_kJ_per_mol": {"ωB97M-V": 571.0, "PBE0-D3(BJ)": 542.0, "r²SCAN-D4": 530.4, "ωB97M(2)": 570.1, "CCSD(T)": 570.1}, "agreement": "The 5 values agree on its sign. They span 41 kJ/mol, or 7% of ωB97M-V's.", "its_parts_kJ_per_mol": {"ωB97M-V electronic energy": 587.1, "spin–orbit shift": 0.0, "PBE0-D3(BJ) zero-point energy": -18.6, "heating to 298 K": 2.6}, "PBE0-D3(BJ)_entropy_at_298_K_J_per_mol_K": 200, "ωB97M-V_Gibbs_energy_at_1_bar_kJ_per_mol": {"298 K": 511, "500 K": 468, "700 K": 426}, "D3(BJ)_dispersion's_part_of_PBE0's_value_kJ_per_mol": 12.0}, "the_broken_bond_in_PBE0-D3(BJ)": {"ligand": "OiPr", "distances_Å": {"B–O": 1.349}, "bond_order": 1.13, "relaxed_force_constant_N_per_m": 633, "ligand's_intrinsic_charge_e": -0.18, "ligand's_Bader_charge_e": -0.78, "electronic_energy_to_part_the_unrelaxed_fragments_kJ_per_mol": 570, "their_relaxation_afterwards_kJ_per_mol": {"the rest": -6, "the ligand": -7}}, "ceilings_on_the_rate": {"method": "A rough ceiling, as no path was searched: the equilibrium constant, times the rate at which the two products would rejoin if every collision of hard spheres 5 Å across did so, and at most kT/h. A barrier to rejoining, a change of spin or the need to line up makes the real rate lower, perhaps by powers of ten. It's the forward rate alone, in the high-pressure limit, so a small molecule at a reactor's pressure can be far slower, and a surface far faster. The rates aren't checked against measurements, and an error of 10 kJ/mol changes one 8-fold at 300 °C. The methods share their entropies, whose error can be tenfold too, and isn't in the spread.", "200 °C": {"log10_of_the_rate_per_s": {"ωB97M-V": -42.6, "PBE0-D3(BJ)": -39.4, "r²SCAN-D4": -38.1, "ωB97M(2)": -42.5, "CCSD(T)": -42.4}, "spread_across_methods_in_powers_of_ten": 4.5, "in_ωB97M-V": {"set_by": "the products' parting", "ΔH_kJ_per_mol": 570, "log10_of_the_prefactor_of_exp(−ΔH/RT)_per_s": 20.4}}, "300 °C": {"log10_of_the_rate_per_s": {"ωB97M-V": -31.5, "PBE0-D3(BJ)": -28.9, "r²SCAN-D4": -27.8, "ωB97M(2)": -31.4, "CCSD(T)": -31.4}, "spread_across_methods_in_powers_of_ten": 3.7, "in_ωB97M-V": {"set_by": "the products' parting", "ΔH_kJ_per_mol": 570, "log10_of_the_prefactor_of_exp(−ΔH/RT)_per_s": 20.4}}, "400 °C": {"log10_of_the_rate_per_s": {"ωB97M-V": -23.8, "PBE0-D3(BJ)": -21.5, "r²SCAN-D4": -20.6, "ωB97M(2)": -23.7, "CCSD(T)": -23.7}, "spread_across_methods_in_powers_of_ten": 3.1, "in_ωB97M-V": {"set_by": "the products' parting", "ΔH_kJ_per_mol": 569, "log10_of_the_prefactor_of_exp(−ΔH/RT)_per_s": 20.4}}}, "species": [{"species": "BCl(OiPr)2", "name": "chlorodiisopropoxyborane", "formula": "C6H14BClO2", "spin": "singlet", "starts_relaxed": {"by the learned potential": 32, "by DFT, until clearly higher": 3}, "in_PBE0-D3(BJ)": {"bonds_to_the_centre": [{"ligand": "Cl", "count": 1, "distances_Å": {"B–Cl": 1.78}, "bond_order": 1.07, "relaxed_force_constant_N_per_m": 309, "ligand's_intrinsic_charge_e": -0.16}, {"ligand": "OiPr", "count": 2, "distances_Å": {"B–O": 1.345}, "bond_order": 1.14, "relaxed_force_constant_N_per_m": 655, "ligand's_intrinsic_charge_e": -0.18}], "angles_degrees": {"Cl–B–O": [116, 122], "O–B–O": [122]}, "centre's_charge_e": {"intrinsic": 0.51, "Bader": 2.29}, "dipole_moment_D": 2.56, "highest_filled_level_eV": -8.33, "orbital_gap_eV": 8.08, "zero_point_energy_kJ_per_mol": 536.1, "entropy_at_298_K_J_per_mol_K": 464, "strongest_harmonic_infrared_bands_[cm⁻¹,km/mol]": [[1157, 89], [1270, 452], [1369, 215], [1471, 493], [3139, 98]], "atoms_Å": "B 0.000 0.000 0.000; Cl -0.662 1.619 -0.334; C 2.598 -1.496 1.012; C 1.849 -1.534 -0.302; C 2.754 -1.788 -1.485; O 1.210 -0.270 -0.522; H 1.915 -1.311 1.841; H 3.102 -2.448 1.190; H 3.351 -0.705 0.994; H 1.076 -2.307 -0.255; H 3.253 -2.753 -1.380; H 2.184 -1.792 -2.414; H 3.516 -1.009 -1.552; C -2.672 -2.028 1.345; C -1.949 -0.701 1.343; C -1.742 -0.144 2.734; O -0.676 -0.912 0.728; H -2.114 -2.765 1.927; H -3.663 -1.917 1.788; H -2.788 -2.407 0.329; H -2.507 0.022 0.742; H -1.156 -0.840 3.338; H -1.217 0.811 2.693; H -2.703 0.015 3.226"}}, {"species": "BCl(OiPr)", "name": "chloro(isopropoxo)boron", "formula": "C3H7BClO", "spin": "doublet", "⟨S²⟩_in_ωB97M-V": 0.752, "starts_relaxed": {"by the learned potential": 32, "by DFT, until clearly higher": 3}, "in_PBE0-D3(BJ)": {"bonds_to_the_centre": [{"ligand": "Cl", "count": 1, "distances_Å": {"B–Cl": 1.747}, "bond_order": 1.25, "relaxed_force_constant_N_per_m": 330, "ligand's_intrinsic_charge_e": -0.08}, {"ligand": "OiPr", "count": 1, "distances_Å": {"B–O": 1.321}, "bond_order": 1.31, "relaxed_force_constant_N_per_m": 719, "ligand's_intrinsic_charge_e": -0.12}], "angles_degrees": {"Cl–B–O": [123]}, "centre's_charge_e": {"intrinsic": 0.19, "Bader": 1.52}, "centre's_intrinsic_spin_population": 0.88, "dipole_moment_D": 2.88, "highest_filled_level_eV": -5.9, "orbital_gap_eV": 4.34, "zero_point_energy_kJ_per_mol": 269.6, "entropy_at_298_K_J_per_mol_K": 364, "strongest_harmonic_infrared_bands_[cm⁻¹,km/mol]": [[813, 96], [1141, 89], [1367, 138], [1411, 97], [1428, 465]], "atoms_Å": "B 0.000 0.000 0.000; Cl -0.034 -0.147 1.740; C -2.087 0.734 -2.607; C -0.695 1.011 -2.093; C -0.198 2.396 -2.431; O -0.723 0.890 -0.655; H -2.411 -0.269 -2.331; H -2.107 0.817 -3.695; H -2.795 1.454 -2.192; H 0.002 0.259 -2.476; H 0.804 2.557 -2.031; H -0.865 3.151 -2.012; H -0.163 2.526 -3.514"}}, {"species": "OiPr", "name": "isopropoxyl radical", "formula": "C3H7O", "smiles": "CC(C)[O]", "spin": "doublet", "⟨S²⟩_in_ωB97M-V": 0.754}], "run_times": ["search over shapes, conformers and spins, with the learned potential OrbMol-v2, 3 runs (11 to 24 atoms): 14 to 95 s each on 4 vCPUs (AMD EPYC).", "PBE0-D3(BJ) relaxations and vibrations, in the DFT code (24 atoms): 275 s on 8 vCPUs (AMD EPYC).", "single points in four functionals, with PBE0's charges and bond orders, in the DFT code (24 atoms): 126 s on 8 vCPUs (AMD EPYC).", "PBE0-D3(BJ) relaxations and vibrations, in the DFT code, 2 runs (11 to 13 atoms): 35 to 183 s each on 4 vCPUs (AMD EPYC).", "single points in four functionals, with PBE0's charges and bond orders, in the DFT code, 2 runs (11 to 13 atoms): 49 to 58 s each on 4 vCPUs (AMD EPYC).", "CCSD(T) in a triple-zeta basis, and MP2 in a quadruple-zeta one, in the DFT code (24 atoms): 533 s on 32 vCPUs (AMD EPYC).", "CCSD(T) in a triple-zeta basis, and MP2 in a quadruple-zeta one, in the DFT code (13 atoms): 188 s on 16 vCPUs (AMD EPYC).", "CCSD(T) in a triple-zeta basis, and MP2 in a quadruple-zeta one, in the DFT code (11 atoms): 95 s on 8 vCPUs (AMD EPYC).", "PBE0-D3(BJ) single points of the two unrelaxed fragments, in the DFT code (13 atoms): 10 s on 8 vCPUs (AMD EPYC)."]}